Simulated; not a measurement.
{"formula": "Ca3AsCl3", "space_group": "Pm-3m", "property": "point defect", "of": {"defect": "Dy on Ca's site"}, "method": {"name": "HSE06 supercell at one k-point, with the atoms held where r²SCAN+rVV10 left them after a search in PBEsol, and corrected for its size, with the 4f electrons of Dy held in the core, as many as Dy³⁺ has", "program": "VASP 6.6.1, with our DFT code for the band gap and the permittivities, and pydefect 0.10.1 for the correction", "known_error": "This sort of defect wasn't checked systematically, but donors' levels deeper than 0.1 eV were 0.3 eV from measured ones on average, and anion vacancies' 0.5 eV; any level at which the 4f shell of Dy gains or loses an electron is missing, and so is any charge that needs one."}, "notes": ["The 4f electrons of Dy are held in the core, so any band edge, level or trapping that they would bring is left out.", "Only the nearest neighbours are listed, so longer bonds may be left out.", "The remaining notes are on the crystal's structure and ground state.", "The gap in r²SCAN+rVV10 is typically 20 to 30% too narrow, by our tests."], "caution": "Some of these results are doubtful; see the notes after them.", "structure": {"cell": {"a": 5.716}, "sites": [["Ca", "3c", 0, 0.5, 0.5], ["As", "1b", 0.5, 0.5, 0.5], ["Cl", "3d", 0.5, 0, 0]], "relaxed_in": "r²SCAN+rVV10", "starting_structure": "a calculated one from the Materials Project"}, "values": {"host_band_gap_eV": 2.73, "stable_charges": [1, 0], "further_charges_may_be_stable": true, "transition_levels": [{"charges": "+1/0", "above_valence_band_eV": 2.41, "below_conduction_band_eV": 0.31}]}, "ground_state": {"method": "r²SCAN+rVV10", "program": "our DFT code", "energy_above_hull_meV_per_atom": 0, "magnetic_order": "none"}, "notes_on_the_results": {"notes": ["Charges from +1 to −1 were calculated, in a supercell of 56 atoms whose images lie 11.4 Å apart. There, at one k-point, VASP relaxed eight defect structures with PBEsol, and then, with r²SCAN+rVV10, the best at each charge that the defect held. A relaxation stops, often at its first step in the second functional, once it is predicted to gain under 4 meV more in the first or 8 meV in the second, and that gain is counted. One that runs out of steps may have up to 50 meV left. The size correction (after Kumagai and Oba) uses a static permittivity of 9.4.", "VASP then ran HSE06 on four of the defect's structures and on the perfect cell, with the atoms held. Those are the states that were stable in r²SCAN or might become so, and the hybrid hasn't tested any other charge. The valence-band top is the perfect cell's highest level, moved by r²SCAN's step from its k-point to the true top, and the gap of 2.7 eV is HSE06's by our DFT code.", "As the Fermi level rises through the gap, the defect's charge goes from +1 to 0. (+1/0) lies 2.41 eV above the valence-band top and 0.31 eV below the conduction-band bottom. No negative state was found to be stable in the gap (but no starting structure put a second electron into the first one's distortion).", "Counting from the valence-band top, the study from r²SCAN+rVV10's energies, in the same gap, has (+1/0) at 2.12 eV. Not all of that study's levels are settled.", "At a charge of +1, it has 4 Cl at 2.73 Å and 2 As at 2.81 Å, where Ca had 2 As at 2.86 Å and 4 Cl at 2.86 Å. At a charge of 0, with one unpaired electron and 59% of the atoms' spin on one Dy, it has 4 Cl at 2.78 to 2.80 Å and 2 As at 2.83 Å, where Ca had 2 As at 2.86 Å and 4 Cl at 2.86 Å.", "The study in r²SCAN traps an electron 0.61 eV from the conduction-band bottom, at a charge of 0. Methods can differ by half an eV or more on such a carrier, even on one structure.", "HSE06 often makes so wide a gap too narrow, by a few tenths of an eV or, in the widest, by over 2 eV, so levels may lie further from one edge or both than is given, and one just inside the true gap may be missed."]}, "run_times": {"this_property": ["Our DFT code, r²SCAN single point, 2 runs (7 atoms): 3 s (54 k-points) and 5 s (256 k-points) on 4 vCPUs (Intel Xeon).", "Our DFT code, r²SCAN single point with band energies, 3 runs (7 atoms): from 3 s (54 k-points, bands at 3 k-points) to 6 s (54 k-points, bands at 36 k-points) on 4 vCPUs (Intel Xeon), summing to 13 s.", "Our DFT code, HSE06 single point (7 atoms, 54 k-points): 40 s on 16 vCPUs (Intel Xeon).", "Our DFT code, r²SCAN DFPT Γ-point phonons, permittivity and Born charges with their ground state (7 atoms, 5×5×5 k-mesh, 6×6×6 k-mesh for the field's response in a reduced basis): 52 s on 16 vCPUs (Intel Xeon).", "pydefect, finite-size charge corrections, 15 runs: 2 to 4 s each on 4 vCPUs (AMD EPYC), summing to 36 s.", "Its runs, timed or not, include those on the perfect crystal, and the semilocal search for the defect's structures."]}}